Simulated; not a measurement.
{"formula": "YCuAl3", "space_group": "I4mm", "property": "optical response and colour of a metal", "method": {"name": "r²SCAN", "program": "our DFT code", "known_error": "In our tests on 21 metals, its reflectance near 633 nm missed the measured one by 4 percentage points in the median, but by 19 to 28 in copper, TiN and AuAl₂, and in an earlier test by 38 in VN."}, "notes": ["The spectrum is that of independent particles, without local fields or spin–orbit coupling. The free electrons' damping isn't calculated, but taken as 0.1 eV. The transitions between bands are smeared by 0.1 eV, and their lifetimes, which would smooth peaks and dips, are left out.", "A reflectance is a flat surface's at normal incidence, and the colour is that of its mirror reflection in daylight. They and ε are means over polarisations. The film is free-standing and has that mean ε, and the sunlight is AM1.5G. The sphere is far smaller than the wavelength, and a value for a range is a mean over photon energy. The dip is the lowest clear local minimum from 390 to 750 nm, and its place is only rough.", "r²SCAN puts the filled d bands of Cu too high, so any transitions from them begin too low, in a true metal by some tenths of an eV.", "The lowest plasmon is taken as the first energy at which ε₁ rises through zero with an ε₂ under 2, or under 5 if that zero is sharp. The strongest peak of energy loss can lie far higher. Over 8 eV ε₁ often grazes zero, so the plasmon can be many eV wide, and another zero could have counted. Its energy hasn't been tested against measurement."], "structure": {"cell": {"a": 4.116, "c": 10.662}, "sites": [["Y", "2a", 0, 0, 0], ["Cu", "2a", 0, 0, 0.3743], ["Al", "2a", 0, 0, 0.5934], ["Al", "4b", 0, 0.5, 0.2528]], "relaxed_in": "r²SCAN", "starting_structure": "a calculated one from the Alexandria database"}, "values": {"unscreened_plasma_energy_of_free_electrons_eV": 4.69, "least_unscreened_plasma_energy_over_polarisations_eV": 3.95, "polarisation_of_plasmon_and_onset": "across c", "lowest_plasmon_eV": 14.61, "interband_onset_eV": null, "reflectance_percent": {"450 nm": 57, "550 nm": 58, "633 nm": 59, "650 nm": 58}, "permittivity_at_633_nm": {"ε1": 0.38, "ε2": 28}, "dip_in_reflectance": {"wavelength_nm": 410, "reflectance_percent": 56}, "interband_ε2": {"0.5 eV": 49, "0.75 eV": 40, "1 eV": 26, "1.25 eV": 34, "1.5 eV": 28, "2 eV": 27, "3 eV": 18, "5 eV": 6.9}, "colour_CIELAB": {"L*": 81, "a*": 0, "b*": 1, "C*": 1}, "sunlight_absorbed_by_an_opaque_piece_percent": 40, "daylight_through_a_10_nm_film_percent": 18, "width_of_hyperbolic_range_eV": 0.0, "absorption_of_a_small_sphere_in_water_um2_per_um3": {"400 to 700 nm": 12, "700 to 1350 nm": 4.6}, "mean_interband_ε2_from_800_to_2500_nm": 36}, "ground_state": {"method": "r²SCAN", "program": "our DFT code", "energy_above_hull_meV_per_atom": 0, "magnetic_order": "none"}, "repeats": [{"of": "a metal's optical spectrum", "report": ["Where the record gives no value, any figure that this repeat has for it isn't a value either.", "Optical spectrum by independent particles, in VASP with r²SCAN, on the structure that r²SCAN relaxed in our DFT code, without local fields or spin–orbit coupling. It takes from our DFT code what the highest bands add to ε₁. The free electrons' damping isn't calculated, but taken as 0.1 eV. VASP smears the transitions by 0.18 eV, against 0.1 in our DFT code, so more of the lowest ones' absorption can show at 0.5 eV.", "The free electrons' plasma energy is 4.67 eV (5.0 across c and 3.9 along c). The plasmon is given for light polarised across c, where the crystal conducts best. That polarisation's ε₁ first rises through zero at 0.92 eV, but with an ε₂ of 29 that is too damped to count as a plasmon. The lowest zero that is sharp, or has little loss, is the plasmon at 14.56 eV.", "The transitions between bands give a mean ε₂ of 43 at 0.5 eV, 28 at 1 eV, 26 at 2 eV, 18 at 3 eV and 6.9 at 5 eV. Up to 8 eV, it has a peak of 47 at 0.6 eV. For light polarised across c, their ε₂ is already over 1 at 0.3 eV, the lowest energy that is looked at, so no onset is given. A clear window, in which it stays under 1 just above the plasmon, is looked for only where the plasmon lies under 5 eV.", "At 633 nm (1.96 eV) the mean ε is 0.45 + 27i, which carries no surface plasmon at this wavelength, so that the quality −ε₁/ε₂ counts as 0, and a flat surface reflects 58%, as a mean over polarisations. By axis, ε is 1.2 + 29i across c and −1.1 + 22i along c. By axis it reflects 59% across c and 56% along c, a contrast of 3 points.", "It reflects 57% at 450 nm, 58% at 550 nm and 58% at 650 nm, with a dip to 56% at 413 nm. In daylight that is a lightness L* of 81, with a* = 0 (red is positive and green negative) and b* = 1 (yellow is positive and blue negative), for a chroma of 1.", "An opaque piece absorbs 40% of sunlight (AM1.5G), and a free film 10 nm thick, with its ε averaged over directions, would pass 17% of daylight.", "A sphere of it in water, far smaller than the wavelength, has a cross-section for absorption, in μm² for each μm³, of 12 from 400 to 700 nm and 4.6 from 700 to 1350 nm, as means over photon energy. It has no strong, clear peak between 0.5 and 5 eV, but rises to 70 by 5 eV. The sphere's plasmon needs ε₁ near −3.5 and a small ε₂.", "From 800 to 2500 nm the transitions between bands give a mean ε₂ of 34. Within that range their ε₂ is 43 at 0.5 eV, 40 at 0.75 eV, 28 at 1 eV, 32 at 1.25 eV and 29 at 1.5 eV.", "From 0.92 eV to 2.04 eV, ε₁ is negative for one polarisation and positive for another, and that is the widest of several such stretches. But to count as hyperbolic it has to be larger in size than ε₂ in both, and no such range is 0.05 eV wide. Within that stretch it comes nearest at 1.06 eV, where ε is 6.5 + 30i across c and −6.5 + 31i along c.", "These values are from the mean of the spectra on several k-meshes, whose plasma energies are 4.6, 4.7 and 4.8 eV."]}], "notes_on_the_results": {"notes": ["The free electrons' plasma energy is 4.69 eV (5.0 across c and 4.0 along c). The plasmon is given for light polarised across c, where the crystal conducts best. That polarisation's ε₁ first rises through zero at 0.93 eV, but with an ε₂ of 27 that is too damped to count as a plasmon. The lowest zero that is sharp, or has little loss, is the plasmon at 14.61 eV.", "Up to 8 eV, the mean ε₂ of the transitions between bands has local peaks of 58 at 0.6 eV and 36 at 1.3 eV. For light polarised across c, the ε₂ of the transitions between bands is already over 1 at 0.3 eV, the lowest energy that is looked at, so no onset is given. A clear window, in which it stays under 1 just above the plasmon, is looked for only where the plasmon lies under 5 eV.", "At 633 nm, by axis, ε is 0.88 + 31i across c and −0.62 + 22i along c. Depending on the polarisation, it reflects 60% across c and 56% along c, a contrast of 4 points.", "The absorption of a small sphere of it in water has no strong, clear peak between 0.5 and 5 eV, but rises to 69 μm² per μm³ by 5 eV. The sphere's plasmon needs ε₁ near −3.5 and a small ε₂.", "From 1.54 eV to 1.99 eV, ε₁ is negative for one polarisation and positive for another, and that is the widest of several such stretches. But to count as hyperbolic it has to be larger in size than ε₂ in both, and no such range is 0.05 eV wide. Within that stretch it comes nearest at 1.61 eV, where ε is 2.7 + 26i across c and −2.2 + 25i along c."]}, "run_times": {"this_property": ["Our DFT code, r²SCAN single point with independent-particle optics (5 atoms, 800 k-points, 33 empty bands, k·p interpolation between the k-points): 4.5 min on 4 vCPUs (AMD EPYC)."]}}